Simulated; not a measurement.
{"formula": "K4GaCl5", "space_group": "I4/m", "property": "band gap", "method": {"name": "HSE06, without phonons or spin–orbit coupling, but for the values that name the coupling", "program": "dft"}, "notes": ["Coordinates of k are in the reciprocal axes of the conventional cell."], "structure": {"cell": {"a": 9.78, "c": 6.188}, "sites": [["K", "8h", 0.2015, 0.4003, 0], ["Ga", "2a", 0, 0, 0], ["Cl", "2b", 0, 0, 0.5], ["Cl", "8h", 0.0974, 0.7043, 0]], "relaxed_in": "r²SCAN+rVV10", "starting_structure": "a calculated one, made by putting other elements into a structure from the Materials Project or the Crystallography Open Database and relaxing it with the learned potential PET-OMat"}, "values": {"band_gap_eV": 4.45, "gap_type": "indirect, but nearly direct", "valence_top_at": "zone-boundary point k = (0.5, 0.5, 0.5)", "conduction_bottom_at": "zone-boundary point k = (0.5, 0, 0.5)", "least_direct_gap_eV": 4.46, "least_direct_gap_at": "zone-boundary point k = (0.5, 0.5, 0.5)", "band_gap_with_spin_orbit_eV": 4.44}, "ground_state": {"method": "r²SCAN+rVV10", "program": "dft", "energy_above_hull_meV_per_atom": 70, "band_gap_eV": 3.84, "magnetic_order": "none"}, "notes_on_the_results": {"notes": ["The gap with spin–orbit coupling is HSE06's, less the 0.01 eV that the coupling takes from the gap in r²SCAN on this structure."], "on_the_method": {"known_error": "In our tests on ten ionic halides to which it gave 4 to 6 eV, HSE06 was 1.1 to 2.6 eV narrower than the measured band gap."}}, "run_times": {"this_property": ["HSE06 single point with band energies (10 atoms, 3×3×3 k-mesh, bands at 2 k-points): 16 s on 16 vCPUs (Intel Xeon).", "r²SCAN single point, 2 runs (10 atoms): 9 s (32 k-points) and 13 s (160 k-points) on 4 vCPUs (Intel Xeon).", "r²SCAN single point with band energies, 2 runs (10 atoms, 32 k-points): 11 s (bands at 26 k-points) and 18 s (bands at 47 k-points) on 4 vCPUs (Intel Xeon).", "r²SCAN+SOC single point with band energies (10 atoms, 32 k-points, with a search for the band edges over many further k-points): 31 s on 16 vCPUs (Intel Xeon).", "Together these used 16 vCPU-minutes.", "Of these, the runs added for a study of the band edges with spin–orbit coupling (methods run: r²SCAN, r²SCAN+SOC) used 12 vCPU-minutes.", "A calculation may also rest on runs that weren't added for it."]}}